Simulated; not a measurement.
{"formula": "FePd13", "space_group": "C2/m", "property": "magnetocrystalline anisotropy and orbital moments", "method": {"name": "r²SCAN with spin–orbit coupling, in the projected form, by second variation, summed by tetrahedra", "program": "dft", "known_error": "On 20 ferromagnetic metals in our tests, given their measured structures and orders, it had the measured easy direction for 16 and the anisotropy constant within a factor of two for 10, but another order can reverse its sign. r²SCAN has no unique form for spins that can tilt. On 60 random magnets with small cells, in the DFT code but with smearing, older PAW data and coarser k-meshes, the spin–orbit part in its multicollinear form, which we trust less, differed from the projected form's by a median of 21%, and had the other sign for 6. In the projected form, second variation came within 10% of self-consistent runs for 56 of the 58 of those that had both."}, "notes": ["The anisotropy field is 2K/M, the magnetic hardness is √(K/μ₀M²), and the bound on the energy product is for a coercivity as large as that field.", "The anisotropy is for 0 K, and includes the dipolar energy. We haven't tested the orbital moments against measurements.", "An element's sites are numbered as they come in the structure.", "The remaining notes are on the crystal's structure and ground state.", "r²SCAN puts the magnetic metals Cr, Fe and Co too low in energy beside many of their compounds, so one that has been made can seem unstable, most of all where that element is among its competing phases.", "r²SCAN can give a metal moments that are too large, or that the real one lacks, and can choose the wrong order."], "values": {"anisotropy_constant_MJ_per_m3": 0.81, "anisotropy_energy_meV_per_magnetic_atom": 1.1, "easy_axis": "[0.35 0 1]", "hard_axis": "b", "direction_is_clear_of_the_k_point_error": true, "anisotropy_field_T": 4.6, "magnetic_hardness_parameter": 2.3, "bound_on_the_energy_product_kJ_per_m3": 38, "spin_magnetisation_T": 0.44, "orbital_moments_μB": {"spins along [0.35 0 1]": {"Fe": 0.057, "Pd1": 0.044, "Pd2": 0.044, "Pd3": 0.047, "Pd4": 0.049, "Pd5": 0.049}, "spins along [−0.84 0 1]": {"Fe": 0.056, "Pd1": 0.037, "Pd2": 0.053, "Pd3": 0.054, "Pd4": 0.05, "Pd5": 0.041}}}, "structure": {"cell": {"a": 10.745, "b": 7.626, "c": 5.309, "beta": 101.93}, "sites": [["Fe", "2a", 0, 0, 0], ["Pd", "2c", 0, 0, 0.5], ["Pd", "4i", 0.2263, 0, 0.8768], ["Pd", "4i", 0.3877, 0, 0.5738], ["Pd", "8j", 0.0797, 0.2993, 0.8204], ["Pd", "8j", 0.176, 0.1768, 0.2985]], "relaxed_in": "r²SCAN", "starting_structure": "a calculated one from the Open Quantum Materials Database"}, "ground_state": {"method": "r²SCAN", "program": "dft", "energy_above_hull_meV_per_atom": 100, "magnetic_order": "ferromagnetic"}, "notes_on_the_results": {"notes": ["Spin–orbit coupling is added to the collinear state by second variation. In r²SCAN the spin moments within atomic spheres are Fe 3.54, Pd1 0.38, Pd2 0.37, Pd3 0.39, Pd4 0.36, Pd5 0.36 μB. The magnetic atoms are taken to be those of Fe.", "The easiest direction is [0.35 0 1]. Spins along [−0.84 0 1] cost 1.08 meV per magnetic atom more, and along b, the hardest, 1.41. The barrier between the first two is K = 0.81 MJ/m³, to within about 0.07 from the k-points and how they are summed.", "In meV per magnetic atom, the energy along [−0.84 0 1] less that along [0.35 0 1] is made of +0.93 from spin–orbit coupling in second variation with smearing, +0.15 from removing the smearing and +0.00 from the dipolar fields between the atoms (without a sample's shape). Half the change in each element's spin–orbit energy is Fe −0.01, Pd +0.83. That splits what two elements cause together equally between them, and would add up to the first part if second order were exact.", "Orbital moments are means over a site's atoms, projected on orthogonalised (Löwdin) atomic orbitals, in second variation, and positive where parallel to the atom's spin.", "The dipolar part is summed over the spin density of the run without spin–orbit coupling. It leaves out each atom's field on itself, taking an atom to be all the points that lie nearest to it.", "In its projected form, r²SCAN sees the spin density only along the direction that is being tested, so a tilt of the spins away from that direction has no exchange field.", "The finest k-mesh has 1,536 points. The directions' energies are summed on it by tetrahedra, which have no smearing but converge more slowly with the k-mesh. The density, the spin and orbital moments and the elements' shares have a Gaussian smearing of 0.1 eV. The PAW data and the cutoff, of 561 eV, are the defaults of the DFT code."]}, "run_times": {"this_property": ["r²SCAN single point (14 atoms, 192 k-points, spin-polarised): 33 s on 8 vCPUs (Intel Xeon).", "NumPy and SciPy, dipolar sum over the spin density: 6 s on 8 vCPUs (Intel Xeon).", "r²SCAN single point with force-theorem magnetic anisotropy, continued from the converged state (14 atoms, 192 k-points, 1,536-point k-mesh for the non-self-consistent bands, spin-polarised): 6.6 min on 8 vCPUs (Intel Xeon).", "Together these used 58 vCPU-minutes."]}}